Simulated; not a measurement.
{"formula": "Y2AgAu", "space_group": "P4/mmm", "property": "relaxed structure and formation energy", "method": {"name": "r²SCAN", "program": "our DFT code", "known_error": "On alloys and other crystals with few anions or none in our tests, it missed measured formation enthalpies by 0.05 eV per atom and volumes by 1.5% on average. Its competing phases and elements may have used any of our builds. Put on one zero, their energies agreed within 0.13 meV per atom in nine of ten, but about one magnetic run in fifty ended in another state."}, "notes": ["A learned potential took the relaxation's first steps, and DFT finished it. No distortion of lower symmetry was looked for, except any that an order of spins or orbitals brings, so the crystal may be unstable against one.", "The values with spin–orbit coupling rest on a further run, with no atom moved. All the others leave it out. In our tests on six compounds, our DFT code and VASP differed by 0.01 eV per atom on average in the coupling's effect on the formation energy.", "The hull is built from a list of measured and predicted phases of these elements, in the same method. Most of those were relaxed by a learned potential and then loosely by DFT, which in a few left the potential's cell as it was.", "In our tests the cohesive energies of 22 transition metals missed by 0.4 eV per atom on average, and a compound carries its elements' errors in proportion.", "The states at the Fermi level are averaged over about 0.1 eV.", "The formation energy is relative to hcp Y (ferromagnetic in r²SCAN, unlike the real metal; the moments lower that metal by about 40 meV per Y atom), fcc Ag and fcc Au."], "values": {"formation_energy_eV_per_atom": -0.628, "energy_above_hull_meV_per_atom": 12, "cohesive_energy_eV_per_atom": 4.26, "band_gap_eV": 0.0, "states_at_fermi_level_per_eV_per_atom": 0.56, "unenhanced_sommerfeld_coefficient_mJ_per_K2_per_mol_of_atoms": 1.33, "density_g_per_cm3": 8.58, "volume_Å3_per_atom": 23.35, "magnetic_order": "none", "formation_energy_with_spin_orbit_eV_per_atom": -0.646, "band_gap_with_spin_orbit_eV": 0.0, "states_at_fermi_level_with_spin_orbit_per_eV_per_atom": 0.55, "dimensions_of_bonding": 3, "is_polar": false, "nearest_neighbours_Å": {"Y–Ag": 3.12, "Y–Au": 3.12}, "neighbours": {"Y": "4 Ag at 3.12 Å, 4 Au at 3.12 Å and 6 Y at 3.60 Å", "Ag": "8 Y at 3.12 Å, 4 Au at 3.60 Å and 2 Ag at 3.60 Å", "Au": "8 Y at 3.12 Å, 4 Ag at 3.60 Å and 2 Au at 3.60 Å"}, "lowest_mixture_of_other_formulas": [{"formula": "YAg", "space_group": "Pm-3m", "share_of_atoms": 0.5, "formation_energy_eV_per_atom": -0.323, "structure_is_from": "the Materials Project"}, {"formula": "YAu", "space_group": "Cmcm", "share_of_atoms": 0.5, "formation_energy_eV_per_atom": -0.957, "structure_is_from": "the Materials Project"}], "energy_above_that_mixture_meV_per_atom": 12}, "structure": {"cell": {"a": 5.091, "c": 3.603}, "sites": [["Y", "2e", 0, 0.5, 0.5], ["Ag", "1a", 0, 0, 0], ["Au", "1c", 0.5, 0.5, 0]], "relaxed_in": "r²SCAN", "before_relaxation": {"source": "a calculated one from the Alexandria database", "space_group": "P4/mmm", "cell": {"a": 5.138, "c": 3.599}, "sites": [["Y", "2e", 0, 0.5, 0.5], ["Ag", "1a", 0, 0, 0], ["Au", "1c", 0.5, 0.5, 0]]}}, "notes_on_the_results": {"notes": ["Another structure of this formula, one from the Materials Project in space group Fm-3m, lies 1 meV per atom above the crystal, which counts as a tie, and has nearly the same volume.", "No lower state came from starting with parallel or opposed spins."]}, "run_times": {"relaxation_and_ground_state": ["The learned potential PET-MAD, first guess at the structure, which DFT may not use (4 atoms): 12 s on 4 vCPUs (Intel Xeon).", "Our DFT code, r²SCAN single point, 12 runs: from 6 s (4 atoms, 360 k-points, light settings) to 24 s (8 atoms, 180 k-points, spin-polarised, light settings) on 4 vCPUs (Intel Xeon), summing to 2.6 min.", "Our DFT code, r²SCAN relaxation (4 atoms, 384 k-points, 4 steps): 15 s on 4 vCPUs (Intel Xeon).", "Our DFT code, r²SCAN relaxation (4 atoms, 2,304 k-points, 5 steps): 18 s on 16 vCPUs (Intel Xeon).", "Our DFT code, r²SCAN single point with band energies (4 atoms, 448 k-points, bands at 228 k-points): 8 s on 4 vCPUs (Intel Xeon).", "Our DFT code, r²SCAN single point with density of states (4 atoms, 1,458 k-points): 20 s on 4 vCPUs (Intel Xeon).", "Our DFT code, r²SCAN+SOC single point with density of states (4 atoms, 1,458 k-points): 13 s on 16 vCPUs (Intel Xeon).", "Together these used 22 vCPU-minutes."]}}